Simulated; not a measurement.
{"formula": "LiGaGe", "space_group": "P6_3mc", "property": "surface energy and work function", "of": {"face": "(1 0 -1 0)", "termination": "half a plane of Li, with GaGe at 1.20 Å beneath it as cut"}, "method": {"name": "r²SCAN on a slab", "program": "dft", "known_error": "In our r²SCAN tests, work functions were 0.2 eV too low on average and up to 0.7 (37 faces of 16 crystals), and five elements' mean surface energies within 21% of measurement; compounds' are untested."}, "notes": ["The surface stress is rough: in our test on one face of a metal, it went from 0.8 to 1.9 N/m with the mesh and the thickness.", "The cut leaves half of one plane on each side, and a face that ends in a whole plane can have very different values.", "The slab is bare and stoichiometric. A learned potential (PET-OMat) chose its cut and starting positions, from which r²SCAN relaxed it. A reconstruction may have been missed, and no other thickness was tried.", "The remaining notes are on the crystal's structure and ground state.", "A real form can lie above another if it is made at high pressure or temperature. DFT can also misrank two forms, as r²SCAN puts rutile above anatase, and hcp Co above bcc."], "caution": "The crystal's structure or ground state is in some doubt; see the notes after the results.", "structure": {"cell": {"a": 4.171, "c": 6.792}, "sites": [["Li", "2a", 0, 0, 0], ["Ga", "2b", "1/3", "2/3", 0.2009], ["Ge", "2b", "1/3", "2/3", 0.8164]], "relaxed_in": "r²SCAN", "starting_structure": "a measured one from the Crystallography Open Database", "slab": {"atoms": 24, "thickness_A": 14.4, "surface_cell": {"a": 4.17, "b": 6.79, "gamma": 90.0}}}, "values": {"surface_energy_J_per_m2": 0.75, "work_function_eV": 3.04, "tensile_surface_stress_averaged_over_directions_N_per_m": -0.5, "outer_atoms_move_out_from_slab_middle_A": {"Li": -0.28}}, "ground_state": {"method": "r²SCAN", "program": "dft", "energy_above_hull_meV_per_atom": 9, "magnetic_order": "none"}, "notes_on_the_results": {"notes": ["The cut breaks 7.1 Ga–Ge (2.53 Å), 7.1 Li–Ga (2.77 Å) and 7.1 Li–Ge (2.71 Å) bonds per nm², besides 14.1 Li–Ga (3.15 Å), 14.1 Li–Ge (3.23 Å) and 7.1 Li–Li (3.40 Å) contacts, for the two new faces together.", "Another cut of this face gives 0.9 J/m², as the mean of its two sides.", "The remaining notes are on the crystal's structure and ground state.", "The crystal lies 9 meV per atom above another structure of this formula, one built by analogy with a form of LiAlGe, in space group F-43m.", "The ground state's bands, in r²SCAN, touch or overlap only slightly, and that functional can close a real gap."]}, "run_times": {"this_property": ["The learned potential PET-OMat, first guess at the structure, which DFT may not use (6 atoms): 7 s on 4 vCPUs (Intel Xeon).", "The learned potential PET-OMat, screening and relaxations of candidate slabs, 3 runs (at most 112 atoms): from 72 s (1 face) to 4.3 min (12 faces) on 16 vCPUs (AMD EPYC), summing to 7.1 min.", "r²SCAN relaxation in a fixed cell, 2 runs (cell with vacuum): 16 s (12 atoms, 81 k-points, 5 steps) and 71 s (24 atoms, 54 k-points, 6 steps) on 4 vCPUs (AMD EPYC).", "r²SCAN relaxation in a fixed cell, 3 runs (cell with vacuum): from 41 s (24 atoms, 54 k-points, 6 steps) to 2.7 min (60 atoms, 25 k-points, 7 steps) on 16 vCPUs (AMD EPYC), summing to 4.3 min.", "r²SCAN single point, 5 runs: from 10 s (6 atoms, 1,690 k-points) to 97 s (6 atoms, 1,911 k-points) on 4 vCPUs, summing to 4.5 min.", "r²SCAN single point, 4 runs: from 32 s (24 atoms, 104 k-points, cell with vacuum) to 2.4 min (60 atoms, 49 k-points, cell with vacuum) on 16 vCPUs (AMD EPYC), summing to 4.5 min.", "Together these used 4.7 vCPU-hours.", "These runs were for 5 cuts of its faces together."]}}